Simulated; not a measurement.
{"formula": "Zr", "space_group": "P6_3/mmc", "property": "relaxed structure and ground state", "method": {"name": "rev-vdW-DF2", "program": "VASP 6.6.1", "in_general": "The crystal is relaxed with density functional theory in VASP, a plane-wave PAW code, using rev-vdW-DF2, a nonlocal van der Waals functional, with spin. DFT starts from a learned potential's guess (PET-MAD or PET-OMat) where that lies near the starting structure, and from the starting structure too where the guess goes far. A few collinear magnetic orders are tried wherever a moment survives, and the relaxation keeps the starting symmetry unless such an order lowers it. All this is at 0 K, for perfectly ordered crystals, without zero-point energy, spin–orbit coupling or a Hubbard U. VASP gives the energies, forces and stresses, and our own optimiser moves the atoms and the cell, with the stress corrected for the finite cutoff."}, "values": {"volume_Å3_per_atom": 22.87, "density_g_per_cm3": 6.62, "formation_energy_eV_per_atom": 0.0, "band_gap_eV": 0.0, "magnetic_order": "none"}, "structure": {"cell": {"a": 3.206, "c": 5.14}, "sites": [["Zr", "2c", "1/3", "2/3", 0.25]], "relaxed_in": "rev-vdW-DF2", "starting_structure": "a measured one from the Crystallography Open Database", "before_relaxation": {"space_group": "P6_3/mmc", "cell": {"a": 3.232, "c": 5.147}, "sites": [["Zr", "2c", "1/3", "2/3", 0.25]]}}, "measured": ["Measured at an unlisted temperature: a = 3.232 Å and c = 5.147 Å (Wyckoff, Crystal Structures, volume 1, 1963; COD 9008523). The relaxed volume is 1.7% smaller."], "notes_on_the_results": {"notes": ["Relaxed Zr: space group P6_3/mmc, 2 atoms in the primitive cell, 22.87 Å³ per atom, 6.62 g/cm³", "Neighbours: Zr has 12 Zr (6 at 3.17 and 6 at 3.21 Å) [anticuboctahedron].", "Formation energy: 0.000 eV per atom, from hcp Zr (space group P6_3/mmc).", "Magnetism: no moments. No lower state came from starting with parallel or opposed spins.", "Band gap (rev-vdW-DF2): none, so it is a metal. The density of states at the Fermi level, averaged over about 0.1 eV, is 0.98 per eV per atom."]}, "run_times": {"this_calculation": ["VASP, rev-vdW-DF2 single point, 6 runs (light settings): from 16 s (2 atoms, 144 k-points, spin-polarised) to 88 s (4 atoms, 576 k-points, spin-polarised) on 16 vCPUs, summing to 4.1 min.", "The learned potential PET-OMat, finite-difference Hessian to precondition DFT's relaxation, 2 runs (2 atoms): 12 to 14 s each on 4 vCPUs (AMD EPYC).", "VASP, rev-vdW-DF2 relaxation, 2 runs (2 atoms, 3 steps): 57 s (1,152 k-points) and 64 s (3,179 k-points) on 16 vCPUs (AMD EPYC).", "VASP, rev-vdW-DF2 single point with band energies (2 atoms, 1,152 k-points, bands at 188 k-points): 26 s on 16 vCPUs (AMD EPYC).", "Together these used 1.8 vCPU-hours."]}}